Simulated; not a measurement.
{"formula": "NbMoTe4", "space_group": "Pm", "property": "one free layer's structure and bands, and the energy to peel it off the crystal", "method": {"name": "r²SCAN+rVV10, with HSE06 for the gap that is marked so", "program": "dft", "known_error": "Layers with moments or a Hubbard U are all but untested against measurement, and in our tests of r²SCAN+rVV10 on others its exfoliation energies lay within the wide scatter of measurements for three crystals and 35% under the one measurement for a fourth, the gaps of 11 monolayers were on average a fifth narrower than tunnelling spectra give on a substrate (which itself narrows them), and the ionisation energies of three dichalcogenides were within 0.15 eV of the usual values on a substrate, so that with the narrow gaps their affinities came out 0.4 to 0.6 eV too large, while wide-gap BN's ionisation energy was 1.5 eV too small. Those tests were all without HSE06."}, "notes": ["The gap is called direct or indirect in the zone of the layer's magnetic cell.", "Here k is in the reciprocal vectors of the layer's cell.", "The layer's other figures leave out spin–orbit coupling.", "The free layer keeps the order of spins that it has within the crystal, and no other was tried.", "The shortest contact between the crystal's layers is Te–Te.", "The layer was relaxed with about 14 Å of vacuum between its images, keeping its symmetry, and wasn't tested for distortions or unstable vibrations. Its cell is converged to about 0.3% by its stress, with any steps made between relaxations in fixed cells.", "The space group and the ground state are the bulk crystal's, as are the sizes of the errors in the later notes, though their warnings about the method hold for the layer too."], "caution": "Some of these results are doubtful; see the notes after them.", "structure": {"free_layer": {"layer_group_in_its_standard_setting": "pm2m", "cell": {"a": 7.228, "b": 7.228, "gamma": 119.88}, "columns": ["element", "x", "y", "height_Å", "moment_within_its_sphere_μB"], "atoms": [["Nb", 0.0064, 0.9936, 0.0, 0.0], ["Nb", 0.5064, 0.4936, 0.0, 0.0], ["Mo", 0.4933, 0.0067, 0.0, -0.46], ["Mo", 0.9933, 0.5067, 0.0, 0.46], ["Te", 0.335, 0.165, -1.872, 0.01], ["Te", 0.835, 0.665, -1.872, -0.01], ["Te", 0.3316, 0.6684, -1.755, 0.0], ["Te", 0.8316, 0.1684, -1.755, 0.0], ["Te", 0.3316, 0.6684, 1.755, 0.0], ["Te", 0.8316, 0.1684, 1.755, 0.0], ["Te", 0.335, 0.165, 1.872, 0.01], ["Te", 0.835, 0.665, 1.872, -0.01]], "relaxed_in": "r²SCAN+rVV10"}, "bulk_crystal": {"cell": {"a": 6.291, "b": 3.639, "c": 7.187, "beta": 107.16}, "sites": [["Nb", "1a", 0, 0, 0], ["Mo", "1b", 0.4748, 0.5, -0.001], ["Te", "1a", 0.5656, 0, 0.7465], ["Te", "1a", 0.7352, 0, 0.2517], ["Te", "1b", 0.0655, 0.5, 0.7292], ["Te", "1b", 0.2481, 0.5, 0.2685]], "relaxed_in": "r²SCAN+rVV10", "starting_structure": "a guess, made by putting other elements into another crystal's structure, and relaxing or resizing it with learned potentials"}}, "values": {"exfoliation_energy_meV_per_Å2": 25.3, "exfoliation_energy_meV_per_atom": 97, "layer_band_gap_eV": 0.24, "layer_gap_is_direct": false, "layer_least_direct_gap_eV": 0.34, "layer_valence_top_at": "a point near k = (0.22, 0.22)", "layer_conduction_bottom_at": "Γ", "layer_band_gap_hse06_eV": 0.5, "layer_band_gap_with_spin_orbit_eV": 0.22, "layer_ionisation_energy_eV": 5.32, "layer_electron_affinity_eV": 5.09, "layer_magnetic_order": "antiferromagnetic", "layer_thickness_between_outermost_nuclei_Å": 3.74, "layer_strain_when_freed_percent": {"least": -0.6, "greatest": -0.5}, "layer_spacing_in_the_crystal_Å": 6.87, "shortest_contact_between_layers_Å": 3.81}, "ground_state": {"method": "r²SCAN+rVV10", "program": "dft", "energy_above_hull_meV_per_atom": 10, "magnetic_order": "antiferromagnetic"}, "notes_on_the_results": {"notes": ["Where the edges lie is less sure than the gap, since other valleys may come close.", "In HSE06, by the DFT code, at the same positions and without spin–orbit coupling, the layer's gap is 0.50 eV. The crystal's gap in HSE06 is zero.", "In the DFT code's r²SCAN+rVV10, the layer's gap is 0.22 eV with spin–orbit coupling and 0.24 eV without. The gaps alone don't show whether it has inverted the bands. The run with the coupling was started with the spins along the layer's normal.", "The cell given is the layer's magnetic one, with 2 times the area of its chemical cell.", "r²SCAN can give a metal moments that the real one lacks, so the layer's may be false, and so may the gap that it has with them.", "The remaining notes are on the crystal's structure and ground state.", "DFT often gives a metal weak moments that the real one lacks, so this one's may not be real.", "The ground state's bands, in r²SCAN+rVV10, touch or overlap only slightly, and that functional can close a real gap.", "Spin–orbit coupling takes the ground state's density of states at the Fermi level from 0.16 to 0.22 per eV per atom."]}, "run_times": {"this_property": ["r²SCAN+rVV10 single point, 6 runs (12 atoms, spin-polarised): from 29 s (64 k-points, cell with vacuum) to 2.5 min (640 k-points) on 16 vCPUs (AMD EPYC), summing to 10 min.", "r²SCAN+rVV10 single point (12 atoms, 25 k-points, spin-polarised, cell with vacuum): 57 s on 4 vCPUs (AMD EPYC).", "r²SCAN+rVV10 relaxation in a fixed cell, 4 runs (12 atoms, 64 k-points, spin-polarised, cell with vacuum): from 39 s (4 steps) to 49 s (5 steps) on 16 vCPUs (AMD EPYC), summing to 2.9 min.", "r²SCAN+rVV10 single point with band energies, 5 runs (12 atoms, spin-polarised, cell with vacuum): from 20 s (16 k-points, bands at 13 k-points) to 61 s (25 k-points, bands at 60 k-points) on 16 vCPUs (AMD EPYC), summing to 3.5 min.", "HSE06 single point with band energies, 3 runs (12 atoms, 12 k-points, spin-polarised, cell with vacuum): from 78 s (bands at 4 k-points) to 1.9 min (bands at 9 k-points) on 32 vCPUs (AMD EPYC), summing to 5.1 min.", "HSE06 single point with band energies, 3 runs (12 atoms, 48 k-points, spin-polarised): from 2.0 min (bands at 5 k-points) to 2.8 min (bands at 6 k-points) on 16 vCPUs (AMD EPYC), summing to 7.5 min.", "PBEsol+U single point, 5 runs (12 atoms, spin-polarised): from 11 s to 18 s (both of those: 8 k-points) on 4 vCPUs (AMD EPYC), summing to 76 s.", "HSE06 single point (12 atoms, 12 k-points, spin-polarised, cell with vacuum): 46 s on 32 vCPUs (AMD EPYC).", "HSE06 single point (12 atoms, 48 k-points, spin-polarised): 80 s on 16 vCPUs (AMD EPYC).", "PBEsol+U search for the lowest filling of the orbitals (12 atoms, 8 k-points, spin-polarised, light settings): 34 s on 4 vCPUs (AMD EPYC).", "r²SCAN+rVV10+SOC single point with band energies, 2 runs (12 atoms, 16 k-points, cell with vacuum): 44 s (with a search for the band edges over many further k-points) and 56 s (bands at 13 k-points) on 16 vCPUs (AMD EPYC).", "Together these used 10 vCPU-hours."]}}